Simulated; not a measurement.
{"series": "SiH2OH* → SiH2* + OH*, on the clean faces of conductors", "what_changes": "the face", "about": "These values are gathered from the members' own records, and the series may have further members that aren't given here. A pair of members is compared in the methods that have both. The methods disagree on it if two put it in opposite orders, each by more than any stated margin, and it's otherwise too close to tell if one is within that margin. Signs are counted likewise. A percentage is null where the mean size is within the margin. Agreement between methods doesn't show that they're right.", "quantities": [{"quantity": "the reaction's energy, in eV", "methods_and_checks": ["Plane-wave PAW DFT. rev-vdW-DF2 made the structures and vibrations, from starts that learned potentials proposed, and r²SCAN+rVV10, optB88-vdW and RPBE are single points on those structures. optB88-vdW is close kin to rev-vdW-DF2, so their agreement shows little, and RPBE has no dispersion, so it binds large fragments too weakly. A star marks what is adsorbed. Each fragment is alone in its cell on a clean face, where a film that grows is crowded and rough. Energies are electronic, with no zero-point energy unless they say so. Against 9 binding energies of H, O and small molecules on Ru, Rh and Ir, derived from measurements, the mean absolute error was 0.33 eV (29% of the mean size) in rev-vdW-DF2, 0.49 (43%) in r²SCAN+rVV10, 0.33 (29%) in optB88-vdW and 0.29 (25%) in RPBE. In rev-vdW-DF2, all of them were too strong. RPBE's error is mostly that of NH₃ and two alkanes, which it binds too weakly or not at all. In rev-vdW-DF2, 7 differences between them of over 0.2 eV (0.61 on average) were 25% off, and 100% had the right sign. So rev-vdW-DF2 missed our pass mark (0.2 eV and 25%, with differences under 50% off and 85% right in sign). Trends between faces are barely tested. No measured case had a halogen, a precursor or a large ligand, or was on Mo or a compound."], "members": [{"member": "CsCl-type RuSi(110)", "rev-vdW-DF2": 0.93, "r²SCAN+rVV10": 1.09, "optB88-vdW": 0.76, "RPBE": 0.89}, {"member": "Mo(110)", "rev-vdW-DF2": -0.35, "r²SCAN+rVV10": -0.38, "optB88-vdW": -0.37, "RPBE": -0.11}, {"member": "Mo(111)", "rev-vdW-DF2": -0.11, "r²SCAN+rVV10": -0.13, "optB88-vdW": -0.13, "RPBE": -0.12}, {"member": "Mo(321)", "rev-vdW-DF2": -0.65, "r²SCAN+rVV10": -0.71, "optB88-vdW": -0.66, "RPBE": -0.62}, {"member": "Mo₃Si(110)", "rev-vdW-DF2": 0.14, "r²SCAN+rVV10": 0.25, "optB88-vdW": 0.06, "RPBE": 0.12}, {"member": "Mo₅Si₃(110)", "rev-vdW-DF2": 0.36, "r²SCAN+rVV10": 0.41, "optB88-vdW": 0.33, "RPBE": 0.47}, {"member": "Ru(0001)", "note": "SiH2OH* is 0.36 eV higher in rev-vdW-DF2 in the lowest pose found with no bond past the usual limit.", "rev-vdW-DF2": 0.63, "r²SCAN+rVV10": 0.67, "optB88-vdW": 0.61, "RPBE": 0.88}, {"member": "Ru(10-11)", "rev-vdW-DF2": 0.39, "r²SCAN+rVV10": 0.39, "optB88-vdW": 0.4, "RPBE": 0.67}, {"member": "Ru(10-15)", "note": "SiH2OH* is 0.35 eV higher in rev-vdW-DF2 in the lowest pose found with no bond past the usual limit.", "rev-vdW-DF2": -0.06, "r²SCAN+rVV10": 0.02, "optB88-vdW": -0.02, "RPBE": 0.16}, {"member": "W(110)", "rev-vdW-DF2": -0.19, "r²SCAN+rVV10": -0.24, "optB88-vdW": -0.19, "RPBE": 0.06}, {"member": "hexagonal MoSi₂(10-11)", "note": "SiH2OH* moves an atom of the slab by 1.04 Å, so it doesn't simply lie on the face as that was cut.", "rev-vdW-DF2": -0.09, "r²SCAN+rVV10": -0.12, "optB88-vdW": -0.07, "RPBE": -0.14}, {"member": "tetragonal MoSi₂(110)", "rev-vdW-DF2": -0.07, "r²SCAN+rVV10": -0.15, "optB88-vdW": -0.03, "RPBE": 0.12}, {"member": "tetragonal MoSi₂(112)", "rev-vdW-DF2": -0.33, "r²SCAN+rVV10": -0.38, "optB88-vdW": -0.36, "RPBE": -0.48}, {"member": "tetragonal WSi₂(112)", "rev-vdW-DF2": -0.37, "r²SCAN+rVV10": -0.41, "optB88-vdW": -0.39, "RPBE": -0.52}], "agreement": {"margin": 0.05, "all methods but RPBE": {"on_each_member's_sign": {"agree": 12, "disagree": 0, "too_close_to_tell": 2}, "on_each_pair's_order": {"agree": 81, "disagree": 0, "too_close_to_tell": 10}}, "all methods": {"on_each_member's_sign": {"agree": 11, "disagree": 3}, "on_each_pair's_order": {"agree": 74, "disagree": 2, "too_close_to_tell": 15}}, "r²SCAN+rVV10 against rev-vdW-DF2": {"on_each_member's_sign": {"agree": 13, "disagree": 0, "too_close_to_tell": 1}, "on_each_pair's_order": {"agree": 81, "disagree": 0, "too_close_to_tell": 10}, "mean_difference": 0.00571, "mean_absolute_difference_as_percent_of_the_mean_size": 17.1, "mean_absolute_difference_in_changes_between_members_as_percent_of_their_mean_size": 16.4}, "optB88-vdW against rev-vdW-DF2": {"on_each_member's_sign": {"agree": 12, "disagree": 0, "too_close_to_tell": 2}, "on_each_pair's_order": {"agree": 81, "disagree": 0, "too_close_to_tell": 10}, "mean_difference": -0.0207, "mean_absolute_difference_as_percent_of_the_mean_size": 10.9, "mean_absolute_difference_in_changes_between_members_as_percent_of_their_mean_size": 10.9}, "RPBE against rev-vdW-DF2": {"on_each_member's_sign": {"agree": 11, "disagree": 3}, "on_each_pair's_order": {"agree": 74, "disagree": 2, "too_close_to_tell": 15}, "mean_difference": 0.0821, "mean_absolute_difference_as_percent_of_the_mean_size": 42.6, "mean_absolute_difference_in_changes_between_members_as_percent_of_their_mean_size": 36.9}}}, {"quantity": "the barrier, as the rise from the reactants to the highest of them, the top and the products, in eV", "methods_and_checks": ["Plane-wave PAW DFT. rev-vdW-DF2 made the structures and vibrations, from starts that learned potentials proposed, and r²SCAN+rVV10, optB88-vdW and RPBE are single points on those structures. optB88-vdW is close kin to rev-vdW-DF2, so their agreement shows little, and RPBE has no dispersion, so it binds large fragments too weakly. A star marks what is adsorbed. Each fragment is alone in its cell on a clean face, where a film that grows is crowded and rough. Energies are electronic, with no zero-point energy unless they say so. Against 15 barriers of small molecules on Ru, Rh, Ir and NiAl, derived from measurements (three are those of functionals that match molecular beams, one of them RPBE), the mean absolute error was 0.41 eV (46% of the mean size) in rev-vdW-DF2, 0.50 (55%) in r²SCAN+rVV10, 0.35 (39%) in optB88-vdW and 0.16 (18%) in RPBE. On average rev-vdW-DF2 put the 7 from the gas 0.56 eV (77%) too low, the 5 splittings on the surface 0.29 eV (31%) too low and the 3 recombinations 0.28 eV (22%) too high. In rev-vdW-DF2, 29 differences between them of over 0.2 eV (0.87 on average) were 58% off, and 86% had the right sign. So rev-vdW-DF2 missed our pass mark (0.2 eV and 25%, with differences under 50% off and 85% right in sign). RPBE met it. Trends between faces are barely tested. No measured case had a halogen, a precursor or a large ligand, or was on Mo or a silicide."], "members": [{"member": "CsCl-type RuSi(110)", "note": "The saddle's mode hardly changes the reacting O–Si distance, so it's mainly another motion, such as a turn, a slide or an approach to the slab.", "r²SCAN+rVV10": 1.49, "optB88-vdW": 1.2, "RPBE": 1.4}, {"member": "Mo(110)", "rev-vdW-DF2": 0.47, "r²SCAN+rVV10": 0.57, "optB88-vdW": 0.43, "RPBE": 0.71}, {"member": "Mo(111)", "rev-vdW-DF2": 0.6, "r²SCAN+rVV10": 0.69, "optB88-vdW": 0.58, "RPBE": 0.5}, {"member": "Mo(321)", "rev-vdW-DF2": 0.39, "r²SCAN+rVV10": 0.49, "optB88-vdW": 0.36, "RPBE": 0.56}, {"member": "Mo₃Si(110)", "rev-vdW-DF2": 0.27, "r²SCAN+rVV10": 0.36, "optB88-vdW": 0.2, "RPBE": 0.31}, {"member": "Mo₅Si₃(110)", "rev-vdW-DF2": 0.86, "r²SCAN+rVV10": 0.96, "optB88-vdW": 0.85, "RPBE": 0.9}, {"member": "Ru(0001)", "note": "The O–Si distance is already 2.51 Å in the minimum before this saddle, which is past what counts as a bond. SiH2OH* is 0.36 eV higher in rev-vdW-DF2 in the lowest pose found with no bond past the usual limit. ", "rev-vdW-DF2": 1.1, "r²SCAN+rVV10": 1.17, "optB88-vdW": 1.06, "RPBE": 1.34}, {"member": "Ru(10-11)", "note": "On the lowest proposed path DFT found no saddle, and its start relaxed straight to the products. ", "r²SCAN+rVV10": 1.03, "optB88-vdW": 0.91, "RPBE": 1.14}, {"member": "Ru(10-15)", "note": "SiH2OH* is 0.35 eV higher in rev-vdW-DF2 in the lowest pose found with no bond past the usual limit. ", "rev-vdW-DF2": 1.02, "r²SCAN+rVV10": 1.15, "optB88-vdW": 0.95, "RPBE": 1.05}, {"member": "W(110)", "rev-vdW-DF2": 0.58, "r²SCAN+rVV10": 0.68, "optB88-vdW": 0.55, "RPBE": 0.82}, {"member": "hexagonal MoSi₂(10-11)", "note": "SiH2OH* moves an atom of the slab by 1.04 Å, so it doesn't simply lie on the face as that was cut.", "rev-vdW-DF2": 0.18, "r²SCAN+rVV10": 0.25, "optB88-vdW": 0.11, "RPBE": 0.03}, {"member": "tetragonal MoSi₂(110)", "rev-vdW-DF2": 0.68, "r²SCAN+rVV10": 0.76, "optB88-vdW": 0.67, "RPBE": 0.81}, {"member": "tetragonal MoSi₂(112)", "rev-vdW-DF2": 0.1, "r²SCAN+rVV10": 0.15, "optB88-vdW": 0.1, "RPBE": 0.08}, {"member": "tetragonal WSi₂(112)", "rev-vdW-DF2": 0.07, "r²SCAN+rVV10": 0.12, "optB88-vdW": 0.08, "RPBE": 0.05}]}]}